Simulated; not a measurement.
{"formula": "CaAu3Si", "space_group": "P4/nmm", "property": "Bader charges", "method": {"name": "r²SCAN, with Bader's analysis of the density", "program": "our DFT code", "known_error": "In our tests on over 100 crystals, our DFT code's and VASP's mean charges of an element differed by 0.01 e in the median, and by about 0.3 e at most, in perchlorates, where our DFT code's match a calculation with all the electrons."}, "notes": ["Sites are numbered by element in the order of the structure's list, and are given only where an element's atoms differ by 0.05 e or more.", "A Bader charge is not an oxidation state: in a salt it's usually smaller, and in an alloy it also counts how the atoms share the space.", "Our own script averages the atoms' charges, and gives any maximum of the density on a bond between two like atoms of a non-metal or metalloid to those atoms.", "Electrons between the atoms, as in an electride, count as an atom's unless the density has a maximum there.", "The values leave out spin–orbit coupling."], "values": {"mean_charges_e": {"Ca": 1.51, "Au": -0.79, "Si": 0.85}, "charges_of_unlike_sites_e": {"Au1": -1.0, "Au2": -0.68}, "mean_basin_volumes_Å3": {"Ca": 14.2, "Au": 24.8, "Si": 13.2}}, "structure": {"origin_choice": 2, "cell": {"a": 6.149, "c": 5.39}, "sites": [["Ca", "2a", 0.75, 0.25, 0], ["Au", "2c", 0.25, 0.25, 0.1565], ["Au", "4e", 0, 0, 0.5], ["Si", "2c", 0.25, 0.25, 0.723]], "relaxed_in": "r²SCAN", "starting_structure": "a calculated one, made by putting other elements into a structure from the Materials Project or the Crystallography Open Database and relaxing it with the learned potential PET-OMat"}, "ground_state": {"method": "r²SCAN", "program": "our DFT code", "energy_above_hull_meV_per_atom": 5, "magnetic_order": "none"}, "run_times": {"this_property": ["Our DFT code, r²SCAN single point with Bader charges (10 atoms, 432 k-points): 24 s on 4 vCPUs (AMD EPYC)."]}}